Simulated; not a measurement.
{"formula": "FePd5Au6", "space_group": "Immm", "property": "plasma frequency and Fermi velocity", "method": {"name": "r²SCAN", "program": "The DFT code and BoltzTraP2 26.3.1", "known_error": "In our tests on 28 metals, its plasma frequencies missed the measured ones by 13% in the median and were mostly too high, most of all in the magnets Fe and FeSn, at 1.7 and 2.6 times the measured."}, "notes": ["BoltzTraP2 interpolated the bands from 9837 irreducible k-points. The sums over the Fermi surface are at 300 K, without spin–orbit coupling. The plasma frequency is Drude's, unscreened. All electrons are taken to have one mean free path λ, which isn't calculated. Correlations that make electrons heavier are left out.", "These are the figures of the magnetic order that is given, and can change much with that order.", "The remaining notes are on the crystal's structure and ground state.", "r²SCAN puts the magnetic metals Cr, Fe and Co too low in energy beside many of their compounds, so one that has been made can seem unstable, most of all where that element is among its competing phases.", "r²SCAN can give a metal moments that are too large, or that the real one lacks, and can choose the wrong order."], "structure": {"cell": {"a": 3.984, "b": 8.056, "c": 11.978}, "sites": [["Fe", "2a", 0, 0, 0], ["Pd", "2d", 0.5, 0, 0.5], ["Pd", "4i", 0, 0, 0.33], ["Pd", "4j", 0.5, 0, 0.1557], ["Au", "4h", 0, 0.246, 0.5], ["Au", "8l", 0, 0.2505, 0.1663]], "relaxed_in": "r²SCAN", "starting_structure": "a calculated one from the Alexandria database"}, "values": {"plasma_frequency_eV": 4.94, "rms_fermi_velocity_1e5_m_per_s": 5.39, "resistivity_times_mean_free_path_1e-16_ohm_m2": 13.4, "lowest_plasma_frequency_eV": 4.82, "highest_plasma_frequency_eV": 5.13, "resistivity_times_mean_free_path_along_best_axis_1e-16_ohm_m2": 12.2, "resistivity_times_mean_free_path_along_worst_axis_1e-16_ohm_m2": 15.1, "spin_polarisation_of_current_percent": 58}, "ground_state": {"method": "r²SCAN", "program": "dft", "energy_above_hull_meV_per_atom": 36, "magnetic_order": "ferromagnetic"}, "notes_on_the_results": {"notes": ["The plasma frequency is 5.13 eV along a, 4.85 along b and 4.82 along c, with a root mean square of 4.94.", "The resistivity times λ is 12.2 × 10⁻¹⁶ Ω m² along a, 13.3 along b and 15.1 along c, with a harmonic mean of 13.4.", "The mean plasma frequency is 4.39 eV for the majority spin and 2.27 eV for the minority spin, which add in squares. In these sums the two spins have 0.15 and 0.36 states per eV and atom, with root-mean-square velocities of 8.80 and 2.95 × 10⁵ m/s. With one relaxation time, the current's spin polarisation is 58%, in favour of the majority spin."]}, "run_times": {"this_property": ["r²SCAN single point with band energies, 48 runs (12 atoms, 640 k-points, spin-polarised): from 22 s (bands at 76 k-points) to 4.0 min (bands at 383 k-points) on 16 vCPUs, summing to 39 min.", "BoltzTraP2, band interpolation and Boltzmann transport, 4 runs (12 atoms, 14 bands): from 24 s (76 irreducible k-points) to 44 s (1,258 irreducible k-points) on 4 vCPUs (AMD EPYC), summing to 2.2 min.", "BoltzTraP2, band interpolation and Boltzmann transport, 2 runs (12 atoms, 14 bands): 59 s (3,449 irreducible k-points) and 5.8 min (9,837 irreducible k-points) on 32 vCPUs (Intel Xeon).", "Together these used 14 vCPU-hours."]}}